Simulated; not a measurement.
{"formula": "Be3Mn4Si3O12Te", "space_group": "P-43n", "property": "band gap", "method": {"name": "HSE06, without phonons or spin–orbit coupling, but for the values that name the coupling", "program": "dft"}, "notes": ["Excitations within a partly filled d shell can absorb light far below this gap.", "That is with the moments along c, and is only an estimate, since a magnet's band edges may be other states in the two methods.", "The remaining notes are on the crystal's structure and ground state.", "r²SCAN+U can choose the wrong magnetic order, or give one to a crystal that really has none."], "caution": "The crystal's structure or ground state is in some doubt; see the notes after the results.", "values": {"band_gap_eV": 4.43, "gap_type": "direct", "valence_top_at": "Γ", "conduction_bottom_at": "Γ", "least_direct_gap_eV": 4.43, "band_gap_with_spin_orbit_eV": 4.32, "sizes_of_the_largest_moments_within_atomic_spheres_μB": {"Mn": 4.13}}, "structure": {"cell": {"a": 8.435}, "sites": [["Be", "6c", 0.25, 0.5, 0], ["Mn", "8e", 0.188, 0.188, 0.188], ["Si", "6d", 0.25, 0, 0.5], ["O", "24i", 0.0737, 0.356, 0.6443], ["Te", "2a", 0, 0, 0]], "relaxed_in": "r²SCAN+U (U = 1.7 eV on Mn)", "starting_structure": "a calculated one from the Materials Project"}, "ground_state": {"method": "r²SCAN+U", "program": "dft", "energy_above_hull_meV_per_atom": 0, "band_gap_eV": 3.73, "band_gap_with_spin_orbit_eV": 3.62, "magnetic_order": "antiferromagnetic"}, "notes_on_the_results": {"notes": ["The gap with spin–orbit coupling is HSE06's, less the 0.11 eV that the coupling takes from the gap in r²SCAN+U on this structure.", "The remaining notes are on the crystal's structure and ground state.", "The ground state's band edges weren't searched for again with spin–orbit coupling, so its gap with that may be too wide."], "on_the_method": {"known_error": "We have no test on such salts of divalent manganese, and in our tests on ten ionic halides without moments, to which it gave 4 to 6 eV, HSE06 was 1.1 to 2.6 eV narrower than the measured band gap."}}, "run_times": {"this_property": ["HSE06 single point with band energies (46 atoms, 3×3×3 k-mesh, bands at 6 k-points, spin-polarised): 1.8 min on 32 vCPUs (AMD EPYC)."]}}